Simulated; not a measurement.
{"material": "PtSTe on HfSe₂", "family": "stacked monolayers of transition-metal dichalcogenides", "design": {"first": "HfSe2", "second": "PtSTe"}, "what": "The band offsets of one monolayer on another. The barrier for an electron is the second sheet's conduction edge less the first's, and for a hole the first's valence edge less the second's. Where a sheet's two faces are of different elements, the one named last faces the other sheet. A polar sheet's free structure may be given either way up. No sheet's stability was tested. Structures are Cartesian, in Å.", "method": "Each free sheet is relaxed in r²SCAN+rVV10 within its structure type, after a rough relaxation in PBEsol. Its band edges against the vacuum are HSE06's, with r²SCAN's shift by spin–orbit coupling. A slightly strained common cell, relaxed in r²SCAN+rVV10, adds the dipole that joining makes. It stands for a twisted or incommensurate stack, on which the spacing and binding depend. The sheets' mixing of states and screening of each other are left out, as are excitons, and an alloy is one ordered cell. All is in VASP, without spin polarisation.", "check_against_measurements": {"summary": "Five measured barriers for electrons, all between dichalcogenides of Mo, W or Pt, were missed by 0.07 eV on average, and the difference between two that share a sheet by 0.13 eV, against 0.29 for predicting no change. Three are differences of excitons' energies that neglect their binding, so are probably too small (Baranowski 2017, Catanzaro 2023, Zhao 2024), one is converted from a valence offset (Li 2021, with Goryca 2019's gaps), and the only one from tunnelling spectra was missed by 0.26 eV (Zhang 2025). No polar sheet, no sheet of Zr, Hf or Pd, and no gap or binding energy was checked.", "properties": {"barrier for electrons": {"bar": "missed, with only five measured junctions and four independent changes, where it asks for six of each (their error in a change was 0.13 eV, against 0.29 for predicting none)", "least_change_taken_as_resolved": "0.3 eV"}}, "failed": {"barrier for holes": "an error in a change of 1.12 eV, against a bar of 0.35 and 1.07 for predicting no change, mostly through three doubtful measurements among nine"}}, "first": {"name": "HfSe2", "formula": "HfSe2", "structure_type": "octahedra, like CdI₂", "edges_against_the_facing_vacuum_eV": {"r2SCAN": {"valence": -5.887, "conduction": -4.928}, "HSE06": {"valence": -6.115, "conduction": -4.794}, "HSE06_with_spin_orbit_shift": {"valence": -5.924, "conduction": -4.792}}, "edges_in_this_cell's_zone": ["Γ", "M"], "gap_eV": 1.132, "least_direct_gap_eV": 2.052, "vacuum_rise_from_far_to_facing_side_eV": -0.0, "before_relaxing": {"symbols": ["Se", "Hf", "Se"], "cell": [[3.861, 0.0, 0.0], [-1.9305, 3.343724, 0.0], [0.0, 0.0, 17.046895]], "positions": [[-0.0, 2.229149, 7.0], [0.0, 0.0, 8.523448], [1.9305, 1.114575, 10.046895]]}, "relaxed": {"symbols": ["Se", "Hf", "Se"], "cell": [[3.752469, 0.0, 0.0], [-1.876235, 3.249734, 0.0], [0.0, 0.0, 17.114778]], "positions": [[-0.0, 2.166489, 7.0], [-0.0, 0.0, 8.557389], [1.876235, 1.083245, 10.114778]]}}, "second": {"name": "PtSTe", "formula": "PtTeS", "structure_type": "octahedra, like CdI₂", "edges_against_the_facing_vacuum_eV": {"r2SCAN": {"valence": -4.989, "conduction": -3.911}, "HSE06": {"valence": -5.158, "conduction": -3.717}, "HSE06_with_spin_orbit_shift": {"valence": -4.976, "conduction": -3.746}}, "edges_in_this_cell's_zone": ["Γ", "K"], "gap_eV": 1.23, "least_direct_gap_eV": 1.786, "vacuum_rise_from_far_to_facing_side_eV": -1.621, "before_relaxing": {"symbols": ["S", "Pt", "Te"], "cell": [[3.4463, 0.0, 0.0], [-1.72315, 2.984583, 0.0], [0.0, 0.0, 17.243592]], "positions": [[-0.0, 1.989722, 7.0], [0.0, 0.0, 8.359818], [1.72315, 0.994861, 10.243592]]}, "relaxed": {"symbols": ["S", "Pt", "Te"], "cell": [[3.755893, 0.0, 0.0], [-1.877947, 3.252699, 0.0], [0.0, 0.0, 16.6527]], "positions": [[-0.0, 2.168466, 7.0], [-0.0, 0.0, 8.208981], [1.877947, 1.084233, 9.6527]]}}, "alignment": "type II, with electrons in HfSe₂ and holes in PtSTe, 0.35 eV apart", "barriers_from_first_into_second_eV": {"electron": 0.875, "hole": -0.778}, "stack": {"principal_strains": [[0.0005, 0.0005], [-0.0005, -0.0005]], "spacing_A": 3.642, "rigid_binding_meV_per_A2": 14.62, "rise_of_second_sheet_by_the_dipole_eV": -0.17, "before_relaxing": {"symbols": ["Se", "Hf", "Se", "Se", "Hf", "Se", "Se", "Hf", "Se", "Se", "Hf", "Se", "Se", "Hf", "Se", "Se", "Hf", "Se", "Se", "Hf", "Se", "S", "Pt", "Te", "S", "Pt", "Te", "S", "Pt", "Te", "S", "Pt", "Te", "S", "Pt", "Te", "S", "Pt", "Te", "S", "Pt", "Te"], "cell": [[9.932631, 0.0, 0.0], [4.966315, 8.601911, 0.0], [0.0, 0.0, 23.196478]], "positions": [[9.93263, 5.734607, 7.0], [8.513683, 7.373066, 8.557389], [7.804209, 5.324992, 10.114778], [3.547367, 4.505763, 7.0], [12.061051, 6.144222, 8.557389], [11.351578, 4.096147, 10.114778], [7.094736, 3.276918, 7.0], [5.675789, 4.915378, 8.557389], [4.966315, 2.867303, 10.114778], [10.642104, 2.048074, 7.0], [9.223157, 3.686533, 8.557389], [8.513683, 1.638459, 10.114778], [4.256841, 0.81923, 7.0], [2.837894, 2.457689, 8.557389], [2.128421, 0.409614, 10.114778], [12.770524, 8.192296, 7.0], [6.385263, 1.228844, 8.557389], [10.642104, 7.78268, 10.114778], [6.385262, 6.963452, 7.0], [0.0, 0.0, 8.557389], [4.256841, 6.553836, 10.114778], [10.24263, 5.904607, 16.196478], [11.661578, 7.543066, 14.987497], [9.533156, 7.952682, 13.543778], [9.533157, 2.218074, 16.196478], [10.952104, 3.856533, 14.987497], [8.823683, 4.266148, 13.543778], [6.695262, 4.675763, 16.196478], [8.11421, 6.314222, 14.987497], [5.985788, 6.723837, 13.543778], [5.985789, 0.98923, 16.196478], [7.404736, 2.627689, 14.987497], [5.276315, 3.037304, 13.543778], [3.147894, 3.446919, 16.196478], [4.566841, 5.085378, 14.987497], [12.371051, 5.494993, 13.543778], [7.404736, 8.362296, 16.196478], [3.857368, 1.398844, 14.987497], [1.728947, 1.80846, 13.543778], [13.789998, 7.133452, 16.196478], [0.31, 0.17, 14.987497], [8.114209, 0.579615, 13.543778]]}, "relaxed": {"symbols": ["Se", "Hf", "Se", "Se", "Hf", "Se", "Se", "Hf", "Se", "Se", "Hf", "Se", "Se", "Hf", "Se", "Se", "Hf", "Se", "Se", "Hf", "Se", "S", "Pt", "Te", "S", "Pt", "Te", "S", "Pt", "Te", "S", "Pt", "Te", "S", "Pt", "Te", "S", "Pt", "Te", "S", "Pt", "Te"], "cell": [[9.932631, 0.0, 0.0], [4.966315, 8.601911, 0.0], [0.0, 0.0, 23.41443]], "positions": [[9.932531, 5.734157, 7.002568], [8.512938, 7.373385, 8.555818], [7.801158, 5.328507, 10.118733], [3.54571, 4.506995, 7.00066], [12.061536, 6.14377, 8.554998], [11.349604, 4.093529, 10.121427], [7.095451, 3.278242, 7.000665], [5.676734, 4.916636, 8.555743], [4.963147, 2.86542, 10.100723], [10.642892, 2.047521, 7.000516], [9.223462, 3.686334, 8.554598], [8.515494, 1.643527, 10.114351], [4.256345, 0.817175, 7.000456], [2.836398, 2.458263, 8.554893], [2.129654, 0.405195, 10.119038], [12.772121, 8.192612, 7.000482], [6.385468, 1.227604, 8.554532], [10.648278, 7.782264, 10.114179], [6.384208, 6.963529, 7.0], [8.1e-05, -0.000552, 8.558153], [4.255026, 6.554166, 10.121155], [10.243164, 5.904624, 16.41443], [11.659763, 7.542349, 15.203374], [9.528876, 7.952607, 13.758605], [9.534263, 2.217161, 16.413188], [10.953712, 3.8569, 15.204228], [8.828706, 4.26332, 13.75526], [6.695197, 4.67634, 16.411928], [8.114801, 6.313015, 15.202055], [5.989256, 6.724232, 13.752156], [5.984485, 0.989326, 16.413458], [7.406713, 2.627088, 15.20342], [5.278379, 3.03906, 13.768909], [3.148789, 3.446599, 16.413212], [4.566564, 5.088062, 15.202496], [12.369614, 5.496135, 13.753187], [7.404656, 8.361145, 16.413981], [3.854888, 1.39911, 15.20367], [1.72691, 1.813786, 13.754418], [13.789815, 7.134891, 16.412627], [0.310758, 0.169838, 15.199916], [8.111358, 0.574348, 13.758206]]}}, "run_times": ["r²SCAN+rVV10 relaxation of a free sheet in VASP, on 9×9 k-points (3 atoms): 416 s on 16 vCPUs (AMD EPYC).", "r²SCAN and HSE06 bands of a free sheet in VASP, on 12×12 k-points, 2 runs (3 atoms): 106 to 122 s each on 16 vCPUs (AMD EPYC, Intel Xeon).", "r²SCAN bands of a free sheet with spin–orbit coupling in VASP, on 24×24 k-points, 2 runs (3 atoms): 206 to 241 s each on 16 vCPUs (AMD EPYC, Intel Xeon).", "r²SCAN+rVV10 relaxation of a free sheet in VASP, on 8×8 k-points (3 atoms): 341 s on 16 vCPUs (Intel Xeon).", "r²SCAN+rVV10 search for the stack's spacing in VASP, on 3×3 k-points (42 atoms): 2,296 s on 16 vCPUs (AMD EPYC).", "r²SCAN+rVV10 relaxation of the stack in VASP, on 3×3 k-points (42 atoms): 2,011 s on 16 vCPUs (AMD EPYC).", "r²SCAN+rVV10 energy and dipole of the stack in VASP, on 3×3 k-points (42 atoms): 1,200 s on 16 vCPUs (AMD EPYC).", "r²SCAN+rVV10 energy and dipole of the stack's lower sheet in VASP, on 3×3 k-points (21 atoms): 654 s on 16 vCPUs (AMD EPYC).", "r²SCAN+rVV10 energy and dipole of the stack's upper sheet in VASP, on 3×3 k-points (21 atoms): 437 s on 16 vCPUs (AMD EPYC)."]}